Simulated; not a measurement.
{"formula": "Hf5Sn3N", "space_group": "P6_3/mcm", "property": "plasma frequency and Fermi velocity", "method": {"name": "r²SCAN", "program": "The DFT code and BoltzTraP2 26.3.1", "known_error": "In our tests on 28 metals, its plasma frequencies missed the measured ones by 13% in the median and were mostly too high, most of all in the magnets Fe and FeSn, at 1.7 and 2.6 times the measured."}, "notes": ["BoltzTraP2 interpolated the bands from 360 irreducible k-points. The sums over the Fermi surface are at 300 K, without spin–orbit coupling. The plasma frequency is Drude's, unscreened. All electrons are taken to have one mean free path λ, which isn't calculated. Correlations that make electrons heavier are left out."], "values": {"plasma_frequency_eV": 2.6, "rms_fermi_velocity_1e5_m_per_s": 3.5, "resistivity_times_mean_free_path_1e-16_ohm_m2": 27.2, "lowest_plasma_frequency_eV": 2.18, "highest_plasma_frequency_eV": 3.28, "resistivity_times_mean_free_path_along_best_axis_1e-16_ohm_m2": 18.2, "resistivity_times_mean_free_path_along_worst_axis_1e-16_ohm_m2": 36.1}, "structure": {"cell": {"a": 8.343, "c": 5.702}, "sites": [["Hf", "4d", "1/3", "2/3", 0], ["Hf", "6g", 0.222, 0, 0.25], ["Sn", "6g", 0.5952, 0, 0.25], ["N", "2b", 0, 0, 0]], "relaxed_in": "r²SCAN", "starting_structure": "a calculated one from the Alexandria database"}, "ground_state": {"method": "r²SCAN", "program": "dft", "energy_above_hull_meV_per_atom": 0, "magnetic_order": "none"}, "notes_on_the_results": {"notes": ["The plasma frequency is 2.18 eV in the ab plane and 3.28 along c, with a root mean square of 2.60. On their own k-mesh, these sums have 0.40 states per eV and atom at the Fermi level.", "The resistivity times λ is 36.1 × 10⁻¹⁶ Ω m² in the ab plane and 18.2 along c, with a harmonic mean of 27.2."]}, "run_times": {"this_property": ["r²SCAN single point with band energies, 7 runs (18 atoms, 175 k-points): from 16 s (bands at 35 k-points) to 2.0 min (bands at 320 k-points) on 16 vCPUs (Intel Xeon), summing to 8.7 min.", "BoltzTraP2, band interpolation and Boltzmann transport, 4 runs (18 atoms, 9 bands): from 2 s (35 irreducible k-points) to 4 s (144 irreducible k-points) on 4 vCPUs (AMD EPYC), summing to 11 s.", "Together these used 2.3 vCPU-hours."]}}